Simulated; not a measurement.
{"film": "amorphous SiOₓ with x = 1.5", "gas": "NH₃", "method": "Plane-wave PAW DFT in VASP 6.6.1, at Γ, in fixed periodic cells with one neutral molecule or atom of the gas. The learned potential PET-MAD-S 1.6, with D3, proposed the sites and paths, and chose the optimiser's steps. Any structure here was then relaxed on r²SCAN+rVV10's own forces, with a cutoff of 400 eV and VASP's standard PAW datasets for most non-metals. Those settings also gave the vibrations, and leave multiple bonds such as N₂'s about 1% too long. Energies are single points at those structures, with more accurate datasets and a cutoff of 600 eV, in r²SCAN+rVV10, rev-vdW-DF2, PBE0-D3(BJ) and r²SCAN. The last lacks long-range dispersion, and any of them may prefer another site or path than the first's. Spin is assumed to be absent. Energies have no zero-point or thermal term, unless they say so.", "cells": "The film is modelled by 5 periodic cells, with no surface, which were chosen from 12 for a low energy and a wide gap. Each was built from chosen groups, with no dangling bond, by Wooten, Winer and Weaire's bond switching on our own rough springs, at a chosen 2.2 g/cm³, so its chemistry is assumed, and a deposited film has more defects. The learned potential PET-MAD-S 1.6 then relaxed each, with or without a brief anneal, and kept whichever of 60 or more local disturbances lowered it, and r²SCAN+rVV10 relaxed it to zero stress. This case tried 5 of them, with their atoms relaxed again in VASP.", "check_against_measurements": "This case has no verdict of its own. r²SCAN+rVV10's medians, with zero-point energy, were compared with measurements by marks that were set beforehand. For He, Ne, H₂, O₂, Ar and N₂ in plain, melt-quenched amorphous SiO₂ they're 0.07 eV from silica glass's heats of solution on average, and five bind too strongly. That passes the mark of 0.1 eV, but is 64% of their mean size, so it shows little more than that they're small. SiO₂ of ordinary density that was built by bond switching does the same.", "known_errors": "These are in r²SCAN+rVV10, with percentages of the values' mean size. A case's cells scatter by 0.12 eV (33%) on average, as a standard deviation, so a median of five is itself rough. In cells of 22 films, nearly all of light elements, eight k-points, relaxing at the final settings, or single points in a second code (our DFT code) each moved the value by at most 0.006 eV (under 2%) on average, as did eight copies of the cell with one molecule, in the learned potential. A harder search from another seed found a site more than 0.05 eV lower in 1 of 30 cells, by 0.38 eV (57% of that one).", "film_alone": {"atoms_in_a_cell": {"Si": 44, "O": 66}, "density_g_per_cm3": 2.21, "median_gap_at_Γ_eV": {"r²SCAN+rVV10": 3.02, "rev-vdW-DF2": 2.71, "PBE0-D3(BJ)": 4.58, "r²SCAN": 3.06}}, "definitions": "A cell's energy of solution is that of moving one molecule or atom from the vacuum to the lowest site found in that cell, and is negative where it binds. The gas has to stay whole, with no new covalent bond, though it may bind to a metal's ion, and H₂O, NH₃, HF and H₂ to any cation. The potential relaxed it from dozens of starts in each cell, and r²SCAN+rVV10 from the lowest few of those. A real film also has rare sites that cells so small lack, which could hold the first of a gas more tightly. The gas's vibrations are harmonic, with the film held. One whose force constant is negative or under 0.05 eV/Å² is listed as soft, and is raised to that wherever it's used. The film's strain energy is that of its atoms as they stand, with the gas taken away, minus the relaxed film's. Two of the film's atoms count as bonded up to 0.33 Å beyond their covalent radii's sum, but not a metal to a metal, Si or Ge, nor two cations that only share an edge. A bond is listed as broken or made only if their distance also changes by more than 0.5 Å.", "cells_with_a_value": 5, "free_gas_in_r²SCAN+rVV10": {"bonds_Å": [1.017, 1.017, 1.018], "wavenumbers_per_cm": [1030, 1650, 1650, 3460, 3580, 3580]}, "median_energy_of_solution_eV": {"r²SCAN+rVV10": -0.69, "rev-vdW-DF2": -0.61, "PBE0-D3(BJ)": -0.67, "r²SCAN": -0.45}, "methods_with_dispersion_agree": {"on_the_sign": true, "spread_eV": 0.08, "as_a_percent_of_r²SCAN+rVV10's": 12}, "r²SCAN+rVV10's_median_with_the_gas's_zero-point_energy_eV": -0.56, "by_cell": {"cell 1": {"energy_above_the_free_gas_eV": {"r²SCAN+rVV10": -0.68, "rev-vdW-DF2": -0.61, "PBE0-D3(BJ)": -0.66, "r²SCAN": -0.42}, "r²SCAN+rVV10": {"zero-point_energy_above_the_free_gas's_eV": 0.16, "gas's_wavenumbers_per_cm": [180, 210, 280, 380, 730, 770, 1290, 1620, 1620, 3390, 3480, 3550], "gas's_bonds_Å": [1.019, 1.022, 1.025], "nearest_contacts_Å": "N···Si 2.04, H···O 2.07, H···O 2.31, H···O 2.32, H···O 2.36, H···O 2.42", "gas's_Bader_charge": 0.04, "from_its_centre_to_the_untouched_film's_nearest_atom_Å": 2.34, "film's_largest_move_Å": "Si 0.25", "film's_strain_energy_eV": 0.69, "film's_bonds_changed": "none", "gas's_atoms_from_its_centre_Å": "N -0.04 -0.01 -0.05; H -0.63 0.08 0.77; H 0.63 -0.77 0.14; H 0.50 0.85 -0.17", "film's_atoms_within_4_Å_of_that_centre": "Si -1.05 -0.48 -1.76; O 0.49 -0.85 -2.28; O -1.53 1.10 -1.87; O -0.02 -0.84 2.80; O -2.54 1.38 0.56; O 1.33 -2.41 1.17; Si -2.39 -2.10 -0.76; O 0.76 3.16 -0.57; O -1.99 -2.54 0.78; Si -2.53 1.97 -0.96; Si 1.27 -1.80 2.68; Si -2.12 2.21 1.90; O -0.86 3.18 1.51; O -1.69 1.16 3.02; O 2.74 1.91 -1.85; O -1.87 -0.97 -3.20; Si -0.60 0.28 3.82; Si -0.60 3.87 0.04; O 2.54 -0.84 2.94"}}, "cell 2": {"energy_above_the_free_gas_eV": {"r²SCAN+rVV10": -0.69, "rev-vdW-DF2": -0.68, "PBE0-D3(BJ)": -0.67, "r²SCAN": -0.45}, "r²SCAN+rVV10": {"zero-point_energy_above_the_free_gas's_eV": 0.13, "gas's_wavenumbers_per_cm": [160, 180, 220, 290, 640, 670, 1260, 1610, 1630, 3390, 3490, 3530], "gas's_bonds_Å": [1.021, 1.022, 1.026], "nearest_contacts_Å": "N···Si 2.10, H···O 2.27, N···O 2.52, N···O 2.59, H···O 2.77, H···O 2.81", "gas's_Bader_charge": 0.05, "from_its_centre_to_the_untouched_film's_nearest_atom_Å": 2.45, "film's_largest_move_Å": "Si 0.33", "film's_strain_energy_eV": 0.63, "film's_bonds_changed": "none", "gas's_atoms_from_its_centre_Å": "N -0.04 -0.02 0.05; H 0.35 -0.79 -0.51; H -0.50 0.62 -0.61; H 0.74 0.49 0.46", "film's_atoms_within_4_Å_of_that_centre": "Si -1.47 -0.61 1.47; O -1.43 1.02 1.88; O -2.38 -1.14 0.17; O -2.62 0.87 -1.38; O 3.20 -0.20 -0.70; Si -0.23 -2.25 2.53; Si -3.24 -0.60 -1.09; O 1.30 -2.58 2.06; O -1.09 2.86 -2.13; Si 3.58 -0.75 0.83; O 2.15 -0.11 -3.10; Si -2.09 2.44 2.30; O 1.77 0.59 3.51; Si 2.99 0.94 2.45; O 1.58 3.55 0.88"}}, "cell 3": {"energy_above_the_free_gas_eV": {"r²SCAN+rVV10": -0.69, "rev-vdW-DF2": -0.61, "PBE0-D3(BJ)": -0.68, "r²SCAN": -0.46}, "r²SCAN+rVV10": {"zero-point_energy_above_the_free_gas's_eV": 0.13, "gas's_wavenumbers_per_cm": [170, 190, 210, 260, 630, 630, 1260, 1620, 1630, 3400, 3510, 3520], "gas's_bonds_Å": [1.022, 1.023, 1.023], "nearest_contacts_Å": "N···Si 2.18, H···O 2.45, N···O 2.56, H···O 2.56, N···O 2.58, H···O 2.63", "gas's_Bader_charge": 0.06, "from_its_centre_to_the_untouched_film's_nearest_atom_Å": 2.47, "film's_largest_move_Å": "Si 0.23", "film's_strain_energy_eV": 0.55, "film's_bonds_changed": "none", "gas's_atoms_from_its_centre_Å": "N -0.03 0.06 0.00; H 0.77 0.10 -0.63; H 0.32 -0.26 0.91; H -0.64 -0.68 -0.35", "film's_atoms_within_4_Å_of_that_centre": "Si -0.85 2.08 0.15; O 0.59 2.38 0.89; O -0.87 1.98 -1.51; O -1.94 -1.84 1.37; Si -2.64 1.37 1.52; O -0.72 -0.39 3.25; O -0.19 -2.91 -1.67; Si -2.16 -0.66 2.51; O 0.11 0.57 -3.58; O 2.97 1.51 1.46; Si -0.55 1.98 -3.08; O 3.02 -2.05 -0.81; Si 1.94 2.77 1.63; O 0.76 -3.75 0.74; O -1.44 3.66 0.30"}}, "cell 4": {"energy_above_the_free_gas_eV": {"r²SCAN+rVV10": -0.66, "rev-vdW-DF2": -0.57, "PBE0-D3(BJ)": -0.63, "r²SCAN": -0.4}, "r²SCAN+rVV10": {"zero-point_energy_above_the_free_gas's_eV": 0.09, "gas's_wavenumbers_per_cm": ["soft", 150, 160, 200, 380, 470, 1130, 1620, 1630, 3430, 3540, 3560], "gas's_bonds_Å": [1.019, 1.02, 1.02], "nearest_contacts_Å": "H···O 2.22, H···O 2.29, H···O 2.61, H···O 2.65, H···O 2.69, H···O 2.73", "gas's_Bader_charge": 0.05, "from_its_centre_to_the_untouched_film's_nearest_atom_Å": 2.84, "film's_largest_move_Å": "O 0.13", "film's_strain_energy_eV": 0.07, "film's_bonds_changed": "none", "gas's_atoms_from_its_centre_Å": "N -0.05 0.05 -0.01; H 0.89 0.42 0.17; H -0.29 -0.54 0.79; H 0.03 -0.59 -0.80", "film's_atoms_within_4_Å_of_that_centre": "Si -1.94 1.91 -1.06; O -0.21 2.46 1.62; O -2.75 -1.11 -0.14; Si -0.29 3.05 0.08; O -1.55 1.12 -2.44; O 1.04 0.64 -2.88; O -0.81 -2.63 1.55; O 2.68 1.71 -0.07; Si -3.23 0.42 0.18; O 0.41 -3.20 -0.63; O 2.77 -2.34 0.25; Si -0.47 0.74 -3.58; O -2.18 -0.80 2.88; Si 1.97 3.12 -0.53; Si -0.84 -3.70 0.30; Si 3.79 0.57 -0.54; O 3.44 0.02 -2.04; Si 2.02 -3.36 -0.77"}}, "cell 5": {"energy_above_the_free_gas_eV": {"r²SCAN+rVV10": -0.76, "rev-vdW-DF2": -0.71, "PBE0-D3(BJ)": -0.72, "r²SCAN": -0.49}, "r²SCAN+rVV10": {"zero-point_energy_above_the_free_gas's_eV": 0.18, "gas's_wavenumbers_per_cm": [220, 250, 280, 450, 780, 850, 1340, 1620, 1630, 3400, 3500, 3520], "gas's_bonds_Å": [1.022, 1.022, 1.023], "nearest_contacts_Å": "N···Si 1.96, H···O 2.29, H···O 2.31, N···O 2.45, H···O 2.45, N···O 2.46", "gas's_Bader_charge": 0.06, "from_its_centre_to_the_untouched_film's_nearest_atom_Å": 2.2, "film's_largest_move_Å": "O 0.35", "film's_strain_energy_eV": 1.28, "film's_bonds_changed": "none", "gas's_atoms_from_its_centre_Å": "N -0.01 0.02 -0.06; H -0.03 -1.00 0.06; H 0.90 0.36 0.24; H -0.71 0.40 0.58", "film's_atoms_within_4_Å_of_that_centre": "Si -0.39 0.52 -1.92; O -1.80 -0.33 -1.70; O -0.14 2.07 -1.42; O 0.92 -0.39 -2.35; O 0.43 -0.72 2.78; O 1.91 -2.12 1.08; O 2.59 0.38 1.79; O -2.83 -1.04 1.04; O -1.24 -2.95 0.27; Si 1.97 -1.06 2.32; O -2.84 1.54 1.00; Si 0.52 3.51 -1.23; O -0.82 1.00 -3.56; Si -3.78 0.24 0.79; O 0.82 3.80 0.35; Si -2.77 -2.64 0.80"}}}, "run_times": ["r²SCAN+rVV10 relaxation and vibrations of the free gas, in VASP (4 atoms): 650 s on 16 vCPUs (Intel Xeon).", "single points in r²SCAN+rVV10, then rev-vdW-DF2, then r²SCAN, then PBE0-D3(BJ), in VASP, 16 runs (4 to 114 atoms): 165 to 2,018 s each on 16 vCPUs (AMD EPYC, Intel Xeon).", "r²SCAN+rVV10 relaxation of the film alone, in VASP, 10 runs (110 atoms): 192 to 3,052 s each on 16 vCPUs (AMD EPYC, Intel Xeon).", "the search for sites and paths with the learned potential PET-MAD-S 1.6, 5 runs (114 atoms): 5,216 to 9,681 s each on 16 vCPUs (Intel Xeon).", "r²SCAN+rVV10 relaxation of the gas at a site, in VASP, 19 runs (114 atoms): 201 to 497 s each on 16 vCPUs (AMD EPYC, Intel Xeon).", "r²SCAN+rVV10 search for the saddle at a top, in VASP, 49 runs (114 atoms): 352 to 3,692 s each on 16 vCPUs (AMD EPYC, Intel Xeon).", "r²SCAN+rVV10 relaxations from both sides of the highest top, in VASP, 6 runs (114 atoms): 1,073 to 2,835 s each on 16 vCPUs (AMD EPYC, Intel Xeon).", "single points in r²SCAN+rVV10, in VASP, 10 runs (110 atoms): 255 to 513 s each on 16 vCPUs (AMD EPYC, Intel Xeon).", "r²SCAN+rVV10 vibrations of the gas in the held film, in VASP, 10 runs (114 atoms): 1,115 to 1,662 s each on 16 vCPUs (AMD EPYC, Intel Xeon)."]}